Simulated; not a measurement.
{"formula": "Na4PoS", "space_group": "I4_1/amd", "property": "electric field gradients and quadrupole couplings", "method": {"name": "r²SCAN+rVV10", "program": "dft", "known_error": "In our tests on 74 crystals, 83 quadrupole couplings of various elements lay typically 10% from the measured ones, and within 25% four times in five, though small ones can be far off."}, "notes": ["The gradients are for atoms at rest. Vzz is the tensor's principal value of largest size. A coupling is the size of eQVzz/h, for the isotope's tabulated quadrupole moment Q (Stone, IAEA, INDC(NDS)-0833, 2021).", "Spin–orbit coupling is left out, which can move the gradients at and beside Po. In our tests it moved some heavy elements' by next to nothing, and Bi's in Bi₂Se₃ by over half.", "We haven't compared a gradient at Po with measurement, so the known error doesn't cover it.", "The remaining notes are on the crystal's structure and ground state.", "Nearly all the compounds of Po from which the hull is built are copies of like elements' compounds, so a missing competing phase is likelier than usual.", "Without spin–orbit coupling, the gap in r²SCAN+rVV10 of a compound of Pb, Bi or Po can be far wider than the real one, as it is in PbTe and Bi₂Te₃.", "With spin–orbit coupling a gap in r²SCAN+rVV10 is usually too narrow, so it needn't be nearer the real one than the gap without."], "values": {"sites": {"Na": {"Vzz_1e21_V_per_m2": -0.34, "asymmetry": 0.33, "Vzz_axis": "at 33° to its shortest bond (to S)", "isotope": "23Na", "quadrupole_coupling_size_MHz": 0.852, "highest_NQR_line_MHz": 0.433}, "Po": {"Vzz_1e21_V_per_m2": -7.57, "asymmetry": 0.0}, "S": {"Vzz_1e21_V_per_m2": 0.59, "asymmetry": 0.0, "isotope": "33S", "quadrupole_coupling_size_MHz": 0.99, "highest_NQR_line_MHz": 0.495}}}, "structure": {"origin_choice": 2, "cell": {"a": 7.004, "c": 13.665}, "sites": [["Na", "16f", 0.2792, 0, 0], ["Po", "4a", 0, 0.75, 0.125], ["S", "4b", 0, 0.25, 0.375]], "relaxed_in": "r²SCAN+rVV10", "starting_structure": "a guess, made by putting other elements into another crystal's structure, with its cell estimated from like compounds, by learned potentials and a fit to DFT's volumes"}, "ground_state": {"method": "r²SCAN+rVV10", "program": "dft", "energy_above_hull_meV_per_atom": 35, "magnetic_order": "none"}, "run_times": {"this_property": ["r²SCAN+rVV10 single point with electric field gradients (12 atoms, 147 k-points): 31 s on 4 vCPUs (Intel Xeon)."]}}